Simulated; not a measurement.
{"formula": "CaZnSi2O6", "space_group": "C2/c", "property": "surface energy and band edges", "of": {"face": "(1 1 0)", "termination": "O (out of SiO2), with SiO (out of SiO2) at 1.53 Å and O at 1.81 Å beneath it as cut"}, "method": {"name": "r²SCAN on a slab, with HSE06 for the band edges that are marked so", "program": "dft", "known_error": "In our tests on ten faces, ionisation energies were on average 0.4 eV off in HSE06 and 0.8 in r²SCAN, and up to 1.1 and 1.7 too low (MgO), and seven faces' affinities 0.3 and 0.4 eV off on average, and up to 0.9 and 1.2; the surface energy is untested."}, "notes": ["The band edges are the crystal's own, and leave out the face's states in the gap.", "The cut isn't flat, but goes round some atoms.", "The cut breaks 17.6 Ca–O (2.33 to 2.74 Å) and 5.9 Zn–O (2.07 Å) bonds per nm², for the two new faces together.", "The slab is bare and stoichiometric. A learned potential (PET-OMat) chose its cut and starting positions, from which r²SCAN relaxed it, with its middle held. A reconstruction may have been missed.", "The remaining notes are on the crystal's structure and ground state.", "The gap in r²SCAN is typically 20 to 30% too narrow, by our tests."], "caution": "Some of these results are doubtful; see the notes after them.", "values": {"surface_energy_J_per_m2": 1.0, "ionisation_energy_eV": 8.17, "electron_affinity_eV": 3.19, "ionisation_energy_hse06_eV": 9.1, "electron_affinity_hse06_eV": 2.92, "gap_at_face_eV": 3.86, "filled_surface_states_above_valence_top_eV": 0.72, "empty_surface_states_below_conduction_bottom_eV": 0.41, "tensile_surface_stress_averaged_over_directions_N_per_m": 2.0, "outer_atoms_move_out_from_slab_middle_A": {"O": -0.4}}, "structure": {"cell": {"a": 9.815, "b": 8.95, "c": 5.256, "beta": 105.93}, "sites": [["Ca", "4e", 0, 0.2009, 0.25], ["Zn", "4e", 0, 0.5943, 0.25], ["Si", "8f", 0.2136, 0.0927, 0.7699], ["O", "8f", 0.1164, 0.4111, 0.1439], ["O", "8f", 0.1396, 0.2492, 0.6775], ["O", "8f", 0.1499, 0.0186, 0.005]], "relaxed_in": "r²SCAN", "starting_structure": "a measured one from the Crystallography Open Database", "slab": {"atoms": 60, "thickness_A": 19.5, "surface_cell": {"a": 5.26, "b": 6.64, "gamma": 78.3}}}, "ground_state": {"method": "r²SCAN", "program": "dft", "energy_above_hull_meV_per_atom": 10, "magnetic_order": "none"}, "notes_on_the_results": {"notes": ["Relaxing moves O atoms by up to 1.0 Å, so the values are of a face that has rearranged, and may no longer end as it was cut.", "The surface stress isn't converged with thickness: a thinner slab gives 1.7 N/m.", "Another cut of this face gives 0.91 J/m²."]}, "run_times": {"this_property": ["The learned potential PET-OMat, first guess at the structure, which DFT may not use (20 atoms): 15 s on 4 vCPUs (AMD EPYC).", "The learned potential PET-OMat, screening and relaxations of candidate slabs, 4 runs: from 5.1 min (at most 128 atoms, 1 face) to 17 min (at most 128 atoms, 14 faces) on 16 vCPUs (AMD EPYC), summing to 34 min.", "r²SCAN relaxation in a fixed cell, 10 runs (cell with vacuum): from 18 s (40 atoms, 12 k-points, 6 steps) to 64 s (100 atoms, 9 k-points, 8 steps) on 16 vCPUs, summing to 6.3 min.", "r²SCAN single point, 13 runs (cell with vacuum): from 10 s (60 atoms, 6 k-points) to 2.1 min (100 atoms, 12 k-points) on 16 vCPUs, summing to 7.0 min.", "r²SCAN single point, 5 runs: from 20 s (20 atoms, 4×4×4 k-mesh) to 32 s (40 atoms, 6 k-points, cell with vacuum) on 4 vCPUs (AMD EPYC), summing to 2.0 min.", "r²SCAN single point with band energies, 5 runs (cell with vacuum): from 48 s (60 atoms, 16 k-points, bands at 29 k-points) to 2.0 min (100 atoms, 12 k-points, bands at 20 k-points) on 16 vCPUs (AMD EPYC), summing to 7.1 min.", "r²SCAN single point with band energies, 2 runs (20 atoms, bands at 1 k-point): 9 s (30 k-points) and 11 s (36 k-points) on 4 vCPUs (AMD EPYC).", "HSE06 single point with band energies (20 atoms, 30 k-points, bands at 2 k-points): 20 s on 16 vCPUs (AMD EPYC).", "HSE06 single point, 5 runs (cell with vacuum): from 4.0 min (40 atoms, 6 k-points) to 16 min (60 atoms, 4 k-points) on 16 vCPUs (AMD EPYC), summing to 44 min.", "Together these used 27 vCPU-hours.", "These runs were for 5 cuts of its faces together."]}}